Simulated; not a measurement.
{"formula": "BaCa2Ag2", "space_group": "Cmc2_1", "property": "orbital make-up of the electronic states", "method": {"name": "r²SCAN, with Löwdin's projections of the states", "program": "our DFT code", "known_error": "In our tests on 61 crystals, our DFT code and VASP agreed within 0.05 eV on a centre and 1 point on a share nine times in ten, but another choice of orbitals often changes a share by 10 to 60% of itself, and typically moves a centre by 0.1 eV, or by 0.3 for an early metal's d and 0.7 for a metal's p."}, "notes": ["Our DFT code projects the states on free atoms' orbitals, made orthogonal by Löwdin's method, and our own script averages over energy, so counts and shares are approximate.", "A shell's centre is the mean energy of the middle 80% of its filled states, over all its element's atoms, and its marks are the means around their 10% and 90% points. Its count includes its share of the bonds, so a formally empty shell has one too.", "Energies are from the Fermi level, and states are counted down to −12 eV, or −17 for Ba 5p. A shell may have gaps between its marks, so its centre is a mean and needn't be a level. Weight in a distant band can pull a mark far out, and the centre too.", "Densities of states are of both spins, and are converged to about 5%, except beside narrow peaks and in dips. Those at the Fermi level are averaged over about 0.1 eV, so beside a steep edge they take in its tail.", "The empty d shells of Ba and Ca are projected on for the shares, and not for the counts.", "The d shells of Ba and Ca are wide enough to take in part of the neighbours' states, so their weight at the Fermi level can be too high.", "These states are calculated without spin–orbit coupling, which would split Ba 5p."], "caution": "Some of these results are doubtful; see the notes after them.", "values": {"filled_shells": {"Ba 5p": {"electrons_per_atom": 6.0, "centre_eV": -14.45, "lower_mark_eV": -14.5, "upper_mark_eV": -14.4}, "Ag 4d": {"electrons_per_atom": 9.9, "centre_eV": -5.02, "lower_mark_eV": -5.4, "upper_mark_eV": -4.7}}, "states_at_the_fermi_level_per_eV_per_atom": 0.75, "mean_states_per_eV_per_atom_in_ranges_from_the_fermi_level": {"−1.5 to 0 eV": 0.5, "−0.3 to 0 eV": 0.63, "0 to 0.3 eV": 0.85, "0 to 1.5 eV": 1.03}, "shares_at_the_fermi_level_percent": {"Ca 3d": 31, "Ba 5d": 27, "Ag 4d": 1, "the rest": 40}, "states_at_the_fermi_level_per_eV_per_atom_of_its_element": {"Ba 5d": 1.02, "Ca 3d": 0.59, "Ag 4d": 0.027}}, "structure": {"cell": {"a": 4.518, "b": 15.14, "c": 9.869}, "sites": [["Ba", "4a", 0, 0.0911, 0], ["Ca", "4a", 0, 0.187, 0.3764], ["Ca", "4a", 0, 0.3852, 0.1467], ["Ag", "4a", 0, 0.2611, 0.6769], ["Ag", "4a", 0, 0.4403, 0.814]], "relaxed_in": "r²SCAN", "starting_structure": "a calculated one from the Alexandria database"}, "ground_state": {"method": "r²SCAN", "program": "our DFT code", "energy_above_hull_meV_per_atom": 56, "magnetic_order": "none"}, "notes_on_the_results": {"notes": ["Within 1.5 eV of the Fermi level the density of states, per eV and atom and averaged over about 0.1 eV, is highest (1.49) at +0.65 eV. Within 1.5 eV of the Fermi level it is lowest (0.30) at the lower end of that range.", "The rest of the states lies in shells that aren't named, such as most elements' outer s, or in no orbital, as between the atoms. At the Fermi level it is so large that the named shells are a poor description. Most metals' empty p shells aren't projected on, so their neighbours' counts and shares take in part of that weight."]}, "run_times": {"this_property": ["Our DFT code, r²SCAN single point with density of states, 2 runs (10 atoms, 256 k-points, 1,575-point k-mesh for the density of states): 96 s to 2.4 min each on 16 vCPUs (AMD EPYC).", "Of these, the runs added for the analysis of the shells (methods run: r²SCAN) used 26 vCPU-minutes.", "Of these, the runs added for the analysis of the Fermi level (methods run: r²SCAN) used 38 vCPU-minutes.", "A calculation may also rest on runs that weren't added for it."]}}